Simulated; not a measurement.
{"formula": "Zn8Se7S", "space_group": "F-43m", "property": "self-trapping of a carrier as a small polaron", "of": {"carrier": "hole"}, "method": {"name": "r²SCAN supercell at one k-point, searched from several distortions in PBEsol, with the carrier's self-interaction avoided by taking its energy from an orbital of the distorted, neutral cell and its forces from a run with a twentieth of it", "program": "VASP 6.6.1, with our DFT code for the permittivities", "known_error": "In 34 cases in oxides and halides, of which only three were free holes, it agreed with measurement on whether a carrier traps itself."}, "notes": ["Only a few of the crystal's bonds and sites were distorted, so a trap elsewhere isn't ruled out.", "The remaining notes are on the crystal's structure and ground state.", "The gap in r²SCAN is typically 20 to 30% too narrow, by our tests."], "values": {"trapping_energy_eV": 0.0}, "structure": {"cell": {"a": 11.264}, "sites": [["Zn", "16e", 0.1252, 0.1252, 0.1252], ["Zn", "16e", 0.6216, 0.6216, 0.6216], ["Se", "4a", 0, 0, 0], ["Se", "24g", 0.5006, 0.25, 0.25], ["S", "4b", 0.5, 0.5, 0.5]], "relaxed_in": "r²SCAN", "starting_structure": "an ordered model of a disordered alloy, made by putting other elements into a structure from the Materials Project or the Crystallography Open Database and relaxing it with the learned potential PET-OMat"}, "ground_state": {"method": "r²SCAN", "program": "our DFT code", "energy_above_hull_meV_per_atom": 5, "magnetic_order": "none"}, "notes_on_the_results": {"notes": ["The supercell has 64 atoms, and its images lie 11.3 Å apart. In that cell, at one mean-value k-point, away from Γ, VASP relaxed five starting distortions with PBEsol, in which none bound the hole, and then the likeliest of them with r²SCAN. In r²SCAN, at that k-point, the undistorted cell's highest filled orbital is 73% on Se and 23% on Zn, counting only what lies within spheres about the atoms.", "No self-trapped hole was found. From the likeliest starting structure it spread too far to count as localised in both functionals, even when the forces that it exerts on the atoms were artificially increased. So the trapping energy is given as 0. A large polaron, wider than the cell, isn't ruled out.", "A starting distortion around a single atom was calculated for Se, Zn and S. A lower state may have been missed, since the starting structures covered one of the two sites of Zn. The valence-band top is mixed with Zn's 3d levels, which r²SCAN puts too high. That favours a free hole, so a hole that would trap itself may have been missed."]}, "run_times": {"this_property": ["Our DFT code, r²SCAN single point (16 atoms, 3×3×3 k-mesh): 11 s on 4 vCPUs (AMD EPYC).", "Our DFT code, r²SCAN DFPT Γ-point phonons, permittivity and Born charges with their ground state (16 atoms, 4×4×4 k-mesh, further k-points of its own for the field's response): 63 s on 16 vCPUs (AMD EPYC)."]}}